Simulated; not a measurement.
{"formula": "Ti2Cr4C3As3", "space_group": "C2/c", "property": "electric field gradients and quadrupole couplings", "method": {"name": "r²SCAN", "program": "dft", "known_error": "In our tests on 74 crystals, none a known magnet or with a U, 83 quadrupole couplings lay typically 10% from the measured ones, but small ones can be far off, and in four salts with nearly degenerate d orbitals Fe's Mössbauer splittings were mostly 1.6 to 3 times too large."}, "notes": ["The gradients are for atoms at rest. Vzz is the tensor's principal value of largest size. A coupling is the size of eQVzz/h, for the isotope's tabulated quadrupole moment Q (Stone, IAEA, INDC(NDS)-0833, 2021). A site's number counts its element's sites in the structure's order.", "The gradients are those of the magnetic state, whose order, uneven filling of the orbitals or slight distortion can give a site a gradient or an asymmetry that the structure's symmetry forbids. Where it makes a site's atoms differ, the largest is given. An NQR line leaves out the hyperfine field of that order, which would split it.", "The remaining notes are on the crystal's structure and ground state.", "r²SCAN puts the magnetic metals Cr, Fe and Co too low in energy beside many of their compounds, so one that has been made can seem unstable, most of all where that element is among its competing phases.", "r²SCAN can give a metal moments that are too large, or that the real one lacks, and can choose the wrong order."], "caution": "Some of these results are doubtful; see the notes after them.", "values": {"sites": {"Ti": {"Vzz_1e21_V_per_m2": -1.21, "asymmetry": 0.65, "isotope": "49Ti", "quadrupole_coupling_size_MHz": 7.22, "highest_NQR_line_MHz": 1.48}, "Cr1": {"Vzz_1e21_V_per_m2": -0.97, "asymmetry": 0.33, "isotope": "53Cr", "quadrupole_coupling_size_MHz": 3.52, "highest_NQR_line_MHz": 1.79}, "Cr2": {"Vzz_1e21_V_per_m2": -0.9, "asymmetry": 0.43, "isotope": "53Cr", "quadrupole_coupling_size_MHz": 3.28, "highest_NQR_line_MHz": 1.69}, "C1": {"Vzz_1e21_V_per_m2": -0.68, "asymmetry": 0.73}, "C2": {"Vzz_1e21_V_per_m2": 0.55, "asymmetry": 0.37}, "As1": {"Vzz_1e21_V_per_m2": -8.36, "asymmetry": 0.79, "Vzz_axis": "at 44° to its shortest bond (to Cr)", "isotope": "75As", "quadrupole_coupling_size_MHz": 62.8, "highest_NQR_line_MHz": 34.6}, "As2": {"Vzz_1e21_V_per_m2": -8.5, "asymmetry": 0.85, "Vzz_axis": "at 43° to its shortest bond (to Cr)", "isotope": "75As", "quadrupole_coupling_size_MHz": 64.0, "highest_NQR_line_MHz": 35.6}}}, "structure": {"cell": {"a": 9.466, "b": 5.454, "c": 11.808, "beta": 105.47}, "sites": [["Ti", "8f", 0.0499, 0.0831, 0.9001], ["Cr", "8f", 0.1132, 0.4164, 0.0899], ["Cr", "8f", 0.2201, 0.417, 0.4103], ["C", "4c", 0.25, 0.25, 0], ["C", "8f", 0.0837, 0.2511, 0.5], ["As", "4e", 0, 0.5647, 0.25], ["As", "8f", 0.1758, 0.0924, 0.25]], "relaxed_in": "r²SCAN", "starting_structure": "a calculated one from the Open Quantum Materials Database"}, "ground_state": {"method": "r²SCAN", "program": "dft", "energy_above_hull_meV_per_atom": 101, "magnetic_order": "antiferromagnetic"}, "notes_on_the_results": {"notes": ["By Löwdin's projections, As1's p orbital along the axis of Vzz holds 1.33 electrons, and the two across it 1.19 each on average; As2's p orbital along the axis of Vzz holds 1.33 electrons, and the two across it 1.19 each on average. These counts move charge from anions to cations, so they compare only between sites with like neighbours, and to about 0.03 electron. In our tests an imbalance of under 0.2 electron followed the gradient poorly.", "At Ti, Cr1, Cr2, C1 and C2, a coarser mesh of k-points may change the gradient by up to a quarter, or by 0.04 × 10²¹ V/m² where it is small.", "Where the asymmetry is near 1, Vzz's sign and axis say little."]}, "run_times": {"this_property": ["r²SCAN single point with electric field gradients, 2 runs (24 atoms, spin-polarised): 7.0 min (288 k-points) and 10 min (720 k-points) on 16 vCPUs (Intel Xeon).", "r²SCAN single point (24 atoms, 288 k-points, spin-polarised): 9.2 min on 16 vCPUs (Intel Xeon).", "Together these used 7.1 vCPU-hours."]}}